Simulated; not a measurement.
{"material": "amorphous Nb₀.₉Zr₀.₁O₂.₄₅ on 4H-SiC", "family": "amorphous insulators on GaN and silicon carbide", "design": {"channel": "4H-SiC", "host": "Nb", "guest": "Zr", "share": 0.1, "nitrogen": 0}, "what": "one cell of amorphous Nb₀.₉Zr₀.₁O₂.₄₅", "formula": "Nb26Zr3O71", "method": "Quenched from the melt with the learned potential PET-MAD, which also gave the vibrations, and relaxed with its cell in r²SCAN (our DFT code). The gap with vibrations is from one snapshot, so its difference from the gap at rest is noisy. A gap is at Γ. It passes over one filled level for every 20 anions, and up to as many empty ones that are spread over fewer than ten atoms. Our DFT code is version 0.2.0, and VASP is version 6.6.1, in our patched build r10. PET-MAD gives forces in two ways, as the gradient of its energy and by a quicker direct prediction, which needn't agree with it. This cell was quenched with the gradient, and the glasses in the method's own check against measurements with the direct forces. The optical permittivity is from r²SCAN in VASP.", "check_against_measurements": {"summary": "Barriers for holes were compared with 18 photoemission values from three groups, mostly of simple oxides on GaN. A change of insulator within one group's values was 0.63 eV off, against 1.03 eV for predicting no change, but among the metal oxides alone it was hardly better than predicting no change. Barriers for electrons failed the same check (1.6 eV off, no better than no change), and oxynitrides, the interface's own dipole and the other properties are unchecked.", "properties": {"barrier for holes": {"bar": "missed, with an error in a change of 0.63 eV, where 0.5 was allowed and predicting no change gives 1.03", "least_change_taken_as_resolved": "0.65 eV"}}, "failed": {"barrier for electrons": "an error in a change of 1.63 eV, against a bar of 0.50 and 1.60 for predicting no change"}}, "known_limit": "Against 12 measured cases on GaN and SiC, ten of this method's conduction edges were within about 0.8 eV, as often high as low. MgO's was about 3 eV too low, and that of an oxide of Al and Ti 1.5 eV too high. So a change in the barrier for electrons between insulators was no better than predicting none.", "caveats": ["By our own rule, a cell is partly crystallised if its cations' strongest Bragg peak is over half a perfect crystal's. Glassy ones have 0.15 to 0.4 of it, and some lie between.", "The hybrid's gaps of these glasses can miss those of real films by about 2 eV either way. Silica's is 9.9 eV against a measured 8.9 (Afanas'ev and Stesmans, 2000), and MgO's barriers on GaN are 2.3 eV for holes and 0.1 for electrons, against a measured 1.2 and 2.8 (Supardan and colleagues, 2019)."], "quench_ps": 14.4, "partly_crystallised": false, "density_g_cm3": 4.035, "optical_permittivity_zz": 4.167, "gap_ev": {"r2scan": 3.513, "hse06": 4.537, "dielectric_dependent_pbe0": 5.209, "dielectric_dependent_pbe0_with_vibrations": 4.882}, "cations": {"Nb": {"anions_around": 5.385, "median_bond_angstrom": 1.951}, "Zr": {"anions_around": 6.0, "median_bond_angstrom": 2.11}}, "largest_force_left_ev_angstrom": 0.046, "structure_from_learned_potential": {"lattice_angstrom": [[11.772, 0.0, 0.0], [0.0, 11.772, 0.0], [0.0, 0.0, 11.772]], "sites_fractional": [["O", 0.8466, 0.3445, 0.3275], ["Nb", 0.3989, 0.279, 0.4017], ["Nb", 0.287, 0.0524, 0.8769], ["O", 0.4771, 0.8496, 0.0773], ["Nb", 0.0022, 0.941, 0.4589], ["O", 0.0138, 0.3062, 0.4793], ["O", 0.2191, 0.3385, 0.6282], ["Nb", 0.6875, 0.4427, 0.7386], ["O", 0.1521, 0.6823, 0.1971], ["O", 0.5556, 0.8582, 0.6565], ["Nb", 0.1747, 0.7794, 0.8529], ["O", 0.626, 0.2883, 0.1453], ["O", 0.8613, 0.9613, 0.5596], ["O", 0.1984, 0.2969, 0.9807], ["O", 0.4228, 0.3216, 0.0238], ["Nb", 0.5868, 0.1465, 0.2224], ["O", 0.7489, 0.4713, 0.6], ["O", 0.7241, 0.0832, 0.2428], ["Nb", 0.5517, 0.877, 0.8085], ["O", 0.0497, 0.4826, 0.2543], ["O", 0.8292, 0.398, 0.8327], ["Nb", 0.9423, 0.2719, 0.7893], ["O", 0.4272, 0.4301, 0.3973], ["O", 0.7937, 0.0217, 0.0295], ["O", 0.047, 0.7292, 0.783], ["O", 0.4583, 0.5439, 0.9873], ["O", 0.0942, 0.8802, 0.3432], ["O", 0.0716, 0.2025, 0.7052], ["O", 0.6703, 0.8597, 0.9314], ["Nb", 0.8645, 0.0015, 0.1834], ["O", 0.5484, 0.2052, 0.3816], ["O", 0.9105, 0.6352, 0.9303], ["O", 0.3406, 0.6262, 0.3294], ["O", 0.6351, 0.2926, 0.6976], ["O", 0.931, 0.6209, 0.6452], ["O", 0.6509, 0.424, 0.935], ["Zr", 0.126, 0.8502, 0.1762], ["O", 0.893, 0.8643, 0.8507], ["Nb", 0.4152, 0.981, 0.1362], ["O", 0.2911, 0.1847, 0.7968], ["O", 0.8794, 0.3007, 0.644], ["O", 0.9006, 0.988, 0.3405], ["O", 0.0414, 0.8092, 0.5516], ["Zr", 0.7153, 0.7303, 0.3367], ["Nb", 0.8035, 0.9882, 0.8767], ["O", 0.3339, 0.083, 0.0232], ["O", 0.5028, 0.7287, 0.8476], ["Nb", 0.8018, 0.5274, 0.962], ["Nb", 0.073, 0.1843, 0.0407], ["O", 0.8623, 0.4462, 0.0896], ["Nb", 0.8772, 0.7069, 0.7747], ["O", 0.637, 0.0637, 0.5661], ["O", 0.2884, 0.6721, 0.8246], ["Nb", 0.4944, 0.5778, 0.3175], ["O", 0.1662, 0.2172, 0.176], ["O", 0.7398, 0.8394, 0.1959], ["Nb", 0.4275, 0.5806, 0.8439], ["O", 0.3177, 0.4498, 0.8166], ["O", 0.5327, 0.4835, 0.1955], ["O", 0.4323, 0.9778, 0.8427], ["O", 0.2175, 0.9239, 0.7982], ["O", 0.967, 0.8893, 0.1363], ["Nb", 0.8911, 0.4707, 0.2485], ["Nb", 0.854, 0.374, 0.4988], ["O", 0.123, 0.6063, 0.4334], ["O", 0.8741, 0.1231, 0.8177], ["Nb", 0.984, 0.666, 0.5016], ["O", 0.9691, 0.2648, 0.9594], ["Nb", 0.2864, 0.3076, 0.1249], ["Nb", 0.2137, 0.3378, 0.7872], ["O", 0.2645, 0.9421, 0.179], ["Nb", 0.1885, 0.569, 0.2904], ["Nb", 0.5525, 0.4007, 0.058], ["Nb", 0.6018, 0.2131, 0.5576], ["O", 0.7514, 0.5961, 0.8019], ["O", 0.88, 0.7419, 0.4132], ["O", 0.7976, 0.5948, 0.2618], ["O", 0.4448, 0.2453, 0.5581], ["Nb", 0.7135, 0.9138, 0.5896], ["O", 0.263, 0.4445, 0.1982], ["O", 0.7748, 0.7879, 0.6812], ["Zr", 0.635, 0.7761, 0.0798], ["O", 0.6846, 0.9881, 0.7668], ["O", 0.1573, 0.8025, 0.0031], ["O", 0.4787, 0.0183, 0.2744], ["O", 0.9107, 0.5149, 0.4424], ["Nb", 0.1249, 0.2253, 0.5458], ["O", 0.5392, 0.0853, 0.084], ["O", 0.605, 0.6103, 0.4211], ["O", 0.7186, 0.2892, 0.4818], ["O", 0.3923, 0.242, 0.2359], ["O", 0.5389, 0.5124, 0.7464], ["O", 0.0847, 0.0678, 0.5085], ["O", 0.1253, 0.0701, 0.9485], ["O", 0.0671, 0.3909, 0.8072], ["O", 0.6978, 0.6213, 0.0364], ["O", 0.2464, 0.2337, 0.4341], ["O", 0.6755, 0.8502, 0.4535], ["O", 0.5658, 0.7026, 0.233], ["O", 0.9641, 0.1203, 0.1485]]}, "structure_after_r2scan": {"lattice_angstrom": [[11.774, -0.112, 0.257], [-0.112, 11.601, -0.219], [0.257, -0.219, 11.535]], "sites_fractional": [["O", 0.8472, 0.3329, 0.3164], ["Nb", 0.392, 0.2803, 0.415], ["Nb", 0.2925, 0.0677, 0.8737], ["O", 0.4554, 0.8532, 0.0893], ["Nb", 0.9899, 0.9519, 0.4619], ["O", 0.0326, 0.3169, 0.445], ["O", 0.2015, 0.3592, 0.6411], ["Nb", 0.6871, 0.4376, 0.7397], ["O", 0.1673, 0.7034, 0.1718], ["O", 0.5537, 0.8355, 0.6764], ["Nb", 0.1895, 0.794, 0.8386], ["O", 0.6367, 0.2899, 0.1337], ["O", 0.8437, 0.9756, 0.5579], ["O", 0.203, 0.2806, 0.9775], ["O", 0.4286, 0.3185, 0.0184], ["Nb", 0.5939, 0.1502, 0.2191], ["O", 0.7686, 0.4474, 0.6004], ["O", 0.7215, 0.076, 0.2362], ["Nb", 0.5545, 0.8817, 0.8271], ["O", 0.04, 0.5047, 0.2283], ["O", 0.8334, 0.3884, 0.8247], ["Nb", 0.9506, 0.2705, 0.8062], ["O", 0.4044, 0.4369, 0.4126], ["O", 0.8299, 0.0271, 0.0365], ["O", 0.063, 0.7357, 0.7701], ["O", 0.4642, 0.5493, 0.0014], ["O", 0.0832, 0.8868, 0.3436], ["O", 0.0879, 0.2003, 0.7345], ["O", 0.6719, 0.8851, 0.9535], ["Nb", 0.8495, 0.9538, 0.1854], ["O", 0.5594, 0.2267, 0.3802], ["O", 0.9213, 0.6392, 0.9183], ["O", 0.3301, 0.635, 0.3236], ["O", 0.6311, 0.29, 0.6949], ["O", 0.942, 0.6113, 0.6343], ["O", 0.6539, 0.4273, 0.9247], ["Zr", 0.1098, 0.8743, 0.1669], ["O", 0.8969, 0.868, 0.843], ["Nb", 0.404, 0.9948, 0.1445], ["O", 0.3101, 0.1955, 0.7873], ["O", 0.9442, 0.301, 0.6338], ["O", 0.8908, 0.9911, 0.3364], ["O", 0.0138, 0.8198, 0.5529], ["Zr", 0.6992, 0.7226, 0.3313], ["Nb", 0.806, 0.9881, 0.8825], ["O", 0.3246, 0.101, 0.0322], ["O", 0.5297, 0.7314, 0.8936], ["Nb", 0.8094, 0.5314, 0.9552], ["Nb", 0.0767, 0.158, 0.0476], ["O", 0.8622, 0.4451, 0.0768], ["Nb", 0.8912, 0.7057, 0.7628], ["O", 0.6114, 0.0512, 0.5711], ["O", 0.3138, 0.6911, 0.8269], ["Nb", 0.4758, 0.5735, 0.3253], ["O", 0.1524, 0.2269, 0.1816], ["O", 0.7178, 0.8388, 0.19], ["Nb", 0.4337, 0.5839, 0.8555], ["O", 0.3196, 0.4582, 0.8336], ["O", 0.5221, 0.47, 0.2054], ["O", 0.4365, 0.9826, 0.8613], ["O", 0.2414, 0.9323, 0.7764], ["O", 0.9385, 0.8269, 0.1559], ["Nb", 0.8841, 0.4675, 0.2415], ["Nb", 0.8743, 0.3596, 0.4879], ["O", 0.1122, 0.6289, 0.4104], ["O", 0.8645, 0.1273, 0.8145], ["Nb", 0.9726, 0.6708, 0.4838], ["O", 0.9678, 0.2381, 0.9812], ["Nb", 0.2859, 0.3004, 0.125], ["Nb", 0.2135, 0.3406, 0.8029], ["O", 0.2532, 0.9633, 0.1927], ["Nb", 0.1832, 0.5854, 0.2621], ["Nb", 0.5552, 0.3992, 0.057], ["Nb", 0.6063, 0.2026, 0.5481], ["O", 0.7622, 0.5948, 0.7946], ["O", 0.8661, 0.7378, 0.3982], ["O", 0.7744, 0.5771, 0.2597], ["O", 0.4492, 0.2499, 0.5631], ["Nb", 0.7058, 0.905, 0.5955], ["O", 0.2611, 0.4504, 0.1798], ["O", 0.7848, 0.7826, 0.6692], ["Zr", 0.6028, 0.7628, 0.0692], ["O", 0.6844, 0.9833, 0.7699], ["O", 0.1586, 0.8351, 0.9889], ["O", 0.4731, 0.0354, 0.2818], ["O", 0.9069, 0.5118, 0.427], ["Nb", 0.107, 0.2427, 0.5608], ["O", 0.5365, 0.0872, 0.0811], ["O", 0.5854, 0.6164, 0.427], ["O", 0.7575, 0.2432, 0.498], ["O", 0.3838, 0.2469, 0.2423], ["O", 0.5434, 0.5205, 0.7469], ["O", 0.0675, 0.0823, 0.5208], ["O", 0.1314, 0.0647, 0.9235], ["O", 0.0672, 0.3931, 0.8439], ["O", 0.7036, 0.6215, 0.0371], ["O", 0.2451, 0.2285, 0.4563], ["O", 0.665, 0.8458, 0.4543], ["O", 0.5533, 0.6941, 0.2291], ["O", 0.0197, 0.033, 0.1392]]}, "run_times": ["r²SCAN and HSE06 on the channel's crystal in our DFT code (8 atoms): 8 s on 16 vCPUs (Intel Xeon).", "melt and quench of the insulator on the channel with PET-MAD, 10 runs (273 atoms): 690 to 1,683 s each on 16 vCPUs (AMD EPYC, Intel Xeon).", "r²SCAN relaxation of the stack in our DFT code, 10 runs (369 atoms): 214 to 602 s each on 16 vCPUs (AMD EPYC, Intel Xeon).", "melt, quench and vibrations of the glass with PET-MAD, on its energy's gradient, 6 runs (100 atoms): 3,254 to 3,373 s each on 4 vCPUs (AMD EPYC).", "r²SCAN relaxation of the glass in our DFT code, 6 runs (100 atoms): 130 to 1,316 s each on 16 vCPUs (AMD EPYC, Intel Xeon).", "levels of the glass in our DFT code, once with HSE06 and twice with dielectric-dependent PBE0, 6 runs (100 atoms): 239 to 862 s each on 16 vCPUs (AMD EPYC, Intel Xeon)."]}